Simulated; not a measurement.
{"series": "Core levels after adsorption of the compounds MI4 on bare C54-TiSi₂(001)", "what_changes": "the central atom M", "about": "These values are gathered from the members' own records, and the series may have further members that aren't given here. A pair of members is compared in the methods that have both. The methods disagree on it if two put it in opposite orders, each by more than any stated margin, and it's otherwise too close to tell if one is within that margin. Signs are counted likewise. A percentage is null where the mean size is within the margin. Agreement between methods doesn't show that they're right.", "quantities": [{"quantity": "shift of the named atom's line from the free molecule's, in eV", "methods_and_checks": ["Plane-wave PAW DFT in VASP 6.6.1, as the difference of total energies with and without a core hole, corrected on a surface for the hole's periodic images. Each functional takes the same structure, which r²SCAN+rVV10 in our DFT code relaxed, mostly from a learned potential's proposal. Each element's binding energies are tied to one measured line, so the functionals' agreement on their size shows little, and it's their changes between members that test them. The runs have a frozen core, and on our test molecules r²SCAN's 2p shifts of Al, Si, P and S were on average 6 to 7% larger than all-electron PySCF's, by up to 0.6 eV, and some metals' were off by as large a share or more. A small shift whose initial- and final-state parts nearly cancel can be off by a larger one. A member with unlike atoms of an element gives the sort that its note names. Unless the quantity names an element, that atom can be of another element from one member to the next, as the one that binds comes first. Outside metals each face has its own zero, its vacuum level, so a change of binding energy between faces includes that of their potentials, and spectra wouldn't show it as it stands. Members can differ in their site and coverage, and their own records have the known errors."], "members": [{"member": "TiI4", "note": "The runs have no spin, and for such a Ti cases with and without spin compare poorly.", "RPBE": -4.84, "PBEsol": -4.71}, {"member": "HfI4", "note": "4f7/2 of Hf in HfI4, bonded to 4 I, and to 2 Si and 2 Ti of the surface; counted from free HfI4's Hf bonded to 4 I; its sort is unchecked against measurements", "r²SCAN": -4.38, "RPBE": -4.19, "PBEsol": -4.08}]}, {"quantity": "I 3d5/2 binding energy from the Fermi level, in eV", "methods_and_checks": ["Plane-wave PAW DFT in VASP 6.6.1, as the difference of total energies with and without a core hole, corrected on a surface for the hole's periodic images. Each functional takes the same structure, which r²SCAN+rVV10 in our DFT code relaxed, mostly from a learned potential's proposal. Each element's binding energies are tied to one measured line, so the functionals' agreement on their size shows little, and it's their changes between members that test them. The runs have a frozen core, and on our test molecules r²SCAN's 2p shifts of Al, Si, P and S were on average 6 to 7% larger than all-electron PySCF's, by up to 0.6 eV, and some metals' were off by as large a share or more. A small shift whose initial- and final-state parts nearly cancel can be off by a larger one. A member with unlike atoms of an element gives the sort that its note names. Unless the quantity names an element, that atom can be of another element from one member to the next, as the one that binds comes first. Outside metals each face has its own zero, its vacuum level, so a change of binding energy between faces includes that of their potentials, and spectra wouldn't show it as it stands. Members can differ in their site and coverage, and their own records have the known errors."], "members": [{"member": "TiI4", "note": "", "r²SCAN": 619.56, "RPBE": 619.62, "PBEsol": 619.65}, {"member": "HfI4", "note": "3d5/2 of I in HfI4, bonded to Hf, and to Ti of the surface; its sort is unchecked against measurements", "r²SCAN": 619.72, "RPBE": 619.77, "PBEsol": 619.79}], "agreement": {"margin": 0.1, "all methods": {"on_each_member's_sign": {"agree": 2, "disagree": 0}, "on_each_pair's_order": {"agree": 1, "disagree": 0}}, "RPBE against r²SCAN": {"on_each_member's_sign": {"agree": 2, "disagree": 0}, "on_each_pair's_order": {"agree": 1, "disagree": 0}, "mean_difference": 0.055, "mean_absolute_difference_as_percent_of_the_mean_size": 0.0, "mean_absolute_difference_in_changes_between_members_as_percent_of_their_mean_size": 6.3}, "PBEsol against r²SCAN": {"on_each_member's_sign": {"agree": 2, "disagree": 0}, "on_each_pair's_order": {"agree": 1, "disagree": 0}, "mean_difference": 0.08, "mean_absolute_difference_as_percent_of_the_mean_size": 0.0, "mean_absolute_difference_in_changes_between_members_as_percent_of_their_mean_size": 12.5}}}, {"quantity": "shift from the substrate's own line, of a surface atom that the species has changed, in eV", "methods_and_checks": ["Plane-wave PAW DFT in VASP 6.6.1, as the difference of total energies with and without a core hole, corrected on a surface for the hole's periodic images. Each functional takes the same structure, which r²SCAN+rVV10 in our DFT code relaxed, mostly from a learned potential's proposal. Each element's binding energies are tied to one measured line, so the functionals' agreement on their size shows little, and it's their changes between members that test them. The runs have a frozen core, and on our test molecules r²SCAN's 2p shifts of Al, Si, P and S were on average 6 to 7% larger than all-electron PySCF's, by up to 0.6 eV, and some metals' were off by as large a share or more. A small shift whose initial- and final-state parts nearly cancel can be off by a larger one. A member with unlike atoms of an element gives the sort that its note names. Unless the quantity names an element, that atom can be of another element from one member to the next, as the one that binds comes first. Outside metals each face has its own zero, its vacuum level, so a change of binding energy between faces includes that of their potentials, and spectra wouldn't show it as it stands. Members can differ in their site and coverage, and their own records have the known errors."], "members": [{"member": "TiI4", "note": "2p3/2 of surface Ti bonded to 8 Si, and to I and Ti of the species; its own record has a doubt; its sort is unchecked against measurements", "r²SCAN": 0.56, "RPBE": 0.51, "PBEsol": 0.51}, {"member": "HfI4", "note": "2p3/2 of surface Ti bonded to 8 Si, and to I and Hf of the species; its sort is unchecked against measurements", "r²SCAN": 0.55, "RPBE": 0.5, "PBEsol": 0.5}], "agreement": {"margin": 0.1, "all methods": {"on_each_member's_sign": {"agree": 2, "disagree": 0}, "on_each_pair's_order": {"agree": 0, "disagree": 0, "too_close_to_tell": 1}}, "RPBE against r²SCAN": {"on_each_member's_sign": {"agree": 2, "disagree": 0}, "on_each_pair's_order": {"agree": 0, "disagree": 0, "too_close_to_tell": 1}, "mean_difference": -0.05, "mean_absolute_difference_as_percent_of_the_mean_size": 9.0, "mean_absolute_difference_in_changes_between_members_as_percent_of_their_mean_size": null}, "PBEsol against r²SCAN": {"on_each_member's_sign": {"agree": 2, "disagree": 0}, "on_each_pair's_order": {"agree": 0, "disagree": 0, "too_close_to_tell": 1}, "mean_difference": -0.05, "mean_absolute_difference_as_percent_of_the_mean_size": 9.0, "mean_absolute_difference_in_changes_between_members_as_percent_of_their_mean_size": null}}}]}